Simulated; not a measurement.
{"formula": "Pd5GaBi", "space_group": "P4/mmm", "property": "optical response and colour of a metal", "method": {"name": "r²SCAN", "program": "dft", "known_error": "In our tests on 21 metals, its reflectance near 633 nm missed the measured one by 4 percentage points in the median, but by 19 to 28 in copper, TiN and AuAl₂, and in an earlier test by 38 in VN."}, "notes": ["The spectrum is that of independent particles, without local fields or spin–orbit coupling. The free electrons' damping isn't calculated, but taken as 0.1 eV. The transitions between bands are smeared by 0.1 eV, and their lifetimes, which would smooth peaks and dips, are left out.", "A reflectance is a flat surface's at normal incidence, and the colour is that of its mirror reflection in daylight. They and ε are means over polarisations. The film is free-standing and has that mean ε, and the sunlight is AM1.5G. The sphere is far smaller than the wavelength, and a value for a range is a mean over photon energy.", "The lowest plasmon is taken as the first energy at which ε₁ rises through zero with an ε₂ under 2, or under 5 if that zero is sharp."], "structure": {"cell": {"a": 3.983, "c": 7.561}, "sites": [["Pd", "1a", 0, 0, 0], ["Pd", "4i", 0, 0.5, 0.2446], ["Ga", "1c", 0.5, 0.5, 0], ["Bi", "1b", 0, 0, 0.5]], "relaxed_in": "r²SCAN", "starting_structure": "a guess, made by putting other elements into another crystal's structure, and relaxing or resizing it with learned potentials"}, "values": {"unscreened_plasma_energy_of_free_electrons_eV": 3.62, "least_unscreened_plasma_energy_over_polarisations_eV": 3.29, "polarisation_of_plasmon_and_onset": "along c", "lowest_plasmon_eV": null, "interband_onset_eV": null, "reflectance_percent": {"450 nm": 60, "550 nm": 66, "633 nm": 68, "650 nm": 69}, "permittivity_at_633_nm": {"ε1": -13, "ε2": 27}, "interband_ε2": {"0.5 eV": 24, "0.75 eV": 57, "1 eV": 63, "1.25 eV": 52, "1.5 eV": 40, "2 eV": 25, "3 eV": 11, "5 eV": 5.8}, "plasmonic_quality_−ε1/ε2_at_633_nm": 0.49, "colour_CIELAB": {"L*": 85, "a*": 0, "b*": 5, "C*": 5}, "sunlight_absorbed_by_an_opaque_piece_percent": 35, "daylight_through_a_10_nm_film_percent": 20, "width_of_hyperbolic_range_eV": 0.0, "absorption_of_a_small_sphere_in_water_um2_per_um3": {"400 to 700 nm": 16, "700 to 1350 nm": 3.1}, "mean_interband_ε2_from_800_to_2500_nm": 52}, "ground_state": {"method": "r²SCAN", "program": "dft", "energy_above_hull_meV_per_atom": 33, "magnetic_order": "none"}, "notes_on_the_results": {"notes": ["The free electrons' plasma energy is 3.62 eV (3.3 across c and 4.2 along c). The plasmon is given for light polarised along c, where the crystal conducts best. That polarisation's ε₁ first rises through zero at 0.44 eV, but with an ε₂ of 44 that is too damped to count as a plasmon. That polarisation has no plasmon up to 24 eV.", "Up to 8 eV, the mean ε₂ of the transitions between bands has a local peak of 69 at 0.9 eV. For light polarised along c, the ε₂ of the transitions between bands is already over 1 at 0.3 eV, the lowest energy that is looked at, so no onset is given.", "At 633 nm, depending on the polarisation, it reflects 67% across c and 71% along c, a contrast of 4 points.", "The absorption of a small sphere of it in water has no strong, clear peak between 0.5 and 5 eV, but rises to 79 μm² per μm³ by 5 eV. The sphere's plasmon needs ε₁ near −3.5 and a small ε₂.", "From 7.27 eV to 8 eV, the highest that is looked at, ε₁ is negative for one polarisation and positive for another, and that is the widest of several such stretches. But to count as hyperbolic it has to be larger in size than ε₂ in both, and no such range is 0.05 eV wide. Within that stretch it comes nearest at 7.92 eV, where ε is 0.10 + 3.3i across c and −0.09 + 3.1i along c."]}, "run_times": {"this_property": ["r²SCAN single point with independent-particle optics (7 atoms, 486 k-points, 122 bands, k·p interpolation between the k-points): 76 s on 4 vCPUs (AMD EPYC)."]}}